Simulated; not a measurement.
{"formula": "BaBPO5", "space_group": "P3_221", "property": "Bader charges", "method": {"name": "r²SCAN, with Bader's analysis of the density", "program": "our DFT code", "known_error": "In our tests on over 100 crystals, our DFT code's and VASP's mean charges of an element differed by 0.01 e in the median, and by about 0.3 e at most, in perchlorates, where our DFT code's match a calculation with all the electrons."}, "notes": ["Sites are numbered by element in the order of the structure's list, and are given only where an element's atoms differ by 0.05 e or more.", "A Bader charge is not an oxidation state: in a salt it's usually smaller, and in an alloy it also counts how the atoms share the space.", "Our own script averages the atoms' charges, and gives any maximum of the density on a bond between two like atoms of a non-metal or metalloid to those atoms.", "The remaining notes are on the crystal's structure and ground state.", "The gap in r²SCAN is typically 20 to 30% too narrow, by our tests."], "values": {"mean_charges_e": {"Ba": 1.71, "B": 2.45, "P": 3.87, "O": -1.6}, "charges_of_unlike_sites_e": {"O1": -1.64, "O2": -1.62, "O3": -1.57}, "mean_basin_volumes_Å3": {"Ba": 23.4, "B": 1.2, "P": 2.8, "O": 15.1}}, "structure": {"cell": {"a": 7.136, "c": 6.996}, "sites": [["Ba", "3a", 0.3939, 0, "2/3"], ["B", "3a", 0.9068, 0, "2/3"], ["P", "3b", 0.389, 0, "1/6"], ["O", "3b", 0.9596, 0, "1/6"], ["O", "6c", 0.1391, 0.3217, 0.9632], ["O", "6c", 0.1432, 0.5702, 0.7006]], "relaxed_in": "r²SCAN", "starting_structure": "a measured one from the Crystallography Open Database"}, "ground_state": {"method": "r²SCAN", "program": "our DFT code", "energy_above_hull_meV_per_atom": 0, "magnetic_order": "none"}, "run_times": {"this_property": ["Our DFT code, r²SCAN single point with Bader charges (24 atoms, 144 k-points): 34 s on 4 vCPUs (AMD EPYC)."]}}